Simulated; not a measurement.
{"formula": "CsRb3Na8", "space_group": "P3m1", "property": "orbital make-up of the electronic states", "method": {"name": "r²SCAN, with Löwdin's projections of the states", "program": "our DFT code", "known_error": "In our tests on 61 crystals, our DFT code and VASP agreed within 0.05 eV on a centre and 1 point on a share nine times in ten, but another choice of orbitals often changes a share by 10 to 60% of itself, and typically moves a centre by 0.1 eV, or by 0.3 for an early metal's d and 0.7 for a metal's p."}, "notes": ["Our DFT code projects the states on free atoms' orbitals, made orthogonal by Löwdin's method, and our own script averages over energy, so counts and shares are approximate.", "A shell's centre is the mean energy of the middle 80% of its filled states, over all its element's atoms, and its marks are the means around their 10% and 90% points. Its count includes its share of the bonds, so a formally empty shell has one too.", "Energies are from the Fermi level, and states are counted down to −17 eV. A shell may have gaps between its marks, so its centre is a mean and needn't be a level. Weight in a distant band can pull a mark far out, and the centre too.", "Densities of states are of both spins, and are converged to about 5%, except beside narrow peaks and in dips. Those at the Fermi level are averaged over about 0.1 eV, so beside a steep edge they take in its tail.", "These states are calculated without spin–orbit coupling, which would split Cs 5p and Rb 4p."], "values": {"filled_shells": {"Cs 5p": {"electrons_per_atom": 6.0, "centre_eV": -10.8, "lower_mark_eV": -10.8, "upper_mark_eV": -10.8}, "Rb 4p": {"electrons_per_atom": 6.0, "centre_eV": -13.36, "lower_mark_eV": -13.4, "upper_mark_eV": -13.3}}, "states_at_the_fermi_level_per_eV_per_atom": 0.56, "mean_states_per_eV_per_atom_in_ranges_from_the_fermi_level": {"−1.5 to 0 eV": 0.46, "−0.3 to 0 eV": 0.54, "0 to 0.3 eV": 0.67, "0 to 1.5 eV": 0.77}}, "structure": {"cell": {"a": 7.705, "c": 12.777}, "sites": [["Cs", "1a", 0, 0, 0], ["Rb", "1a", 0, 0, 0.379], ["Rb", "1b", "1/3", "2/3", 0.4994], ["Rb", "1b", "1/3", "2/3", 0.8725], ["Na", "1c", "2/3", "1/3", 0.4359], ["Na", "1c", "2/3", "1/3", 0.9365], ["Na", "3d", 0.5008, 0.4992, 0.1906], ["Na", "3d", 0.8314, 0.1686, 0.685]], "relaxed_in": "r²SCAN", "starting_structure": "a calculated one from the Alexandria database"}, "ground_state": {"method": "r²SCAN", "program": "our DFT code", "energy_above_hull_meV_per_atom": 5, "magnetic_order": "none"}, "notes_on_the_results": {"notes": ["Within 1.5 eV of the Fermi level the density of states, per eV and atom and averaged over about 0.1 eV, is highest (1.04) at +1.20 eV. Within 1.5 eV of the Fermi level it is lowest (0.27) at −1.45 eV."]}, "run_times": {"this_property": ["Our DFT code, r²SCAN single point with density of states (12 atoms, 108 k-points, 600-point k-mesh for the density of states): 63 s on 16 vCPUs (Intel Xeon)."]}}